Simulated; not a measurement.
{"formula": "Cu2ZnSnTe2Se2", "space_group": "C2", "property": "phonon spectrum", "method": {"name": "harmonic phonons by finite displacements in r²SCAN+rVV10", "program": "The DFT code for the forces and phonopy 4.13 for the dynamical matrices, with our own scripts for the force constants, their interpolation and the sums", "known_error": "In our tests on crystals that r²SCAN makes metals without moments, the entropy at 298 K was typically 2% from the measured one and at worst 13% too low (13 crystals), the highest optical frequency at Γ, without any longitudinal shift, typically 4% and at worst 14% (14), and the zone's boundary wasn't tested. Those tests had phonopy's usual interpolation, and not this one, which hasn't been tested against measurement. It's least sure for the softest sound waves, which it can make too stiff or too soft, and so for the displacements, above all in layers, chains or molecules."}, "notes": ["The force constants are from frozen waves at 6 distinct wavevectors, on a superlattice that is at least 11 Å across.", "The electrons are smeared by 0.15 eV, which weakens any anomaly that comes from the Fermi surface.", "The sums over the modes are given whether or not the crystal survives to each temperature, and leave out anharmonicity, thermal expansion and the electrons' part.", "The k-points can move a metal's low modes far: in our tests a denser mesh raised one by half in one metal, and made a large imaginary one real in another.", "An instability that the Fermi surface causes between the calculated wavevectors could be missed, as could a weak one to a uniform strain.", "The Debye temperature is that of a Debye spectrum with the same mean frequency, and can lie far from the usual one, which rests on the sound waves.", "Wavevectors q are in the reciprocal axes of the conventional cell.", "The values leave out spin–orbit coupling.", "The remaining notes are on the crystal's structure and ground state.", "r²SCAN+rVV10 puts Cu's and Ag's filled d levels too high, so such a compound's gap is typically 0.6 to 1.1 eV too narrow, and can close."], "caution": "Some of these results are doubtful; see the notes after them.", "values": {"has_imaginary_modes": false, "highest_frequency_cm-1": 230, "optical_frequencies_at_gamma_cm-1": [54, 54, 67, 75, 78, 79, 142, 148, 149, 154, 154, 160, 170, 177, 183, 187, 190, 199, 201, 212, 217], "frequencies_at_zone_boundary_cm-1": {"q = (1/2, 1/2, 1/2)": [39, 42, 43, 45, 48, 53, 72, 75, 117, 124, 133, 144, 161, 167, 169, 169, 174, 187, 189, 192, 194, 203, 210, 222], "q = (1, 0, 0)": [43, 44, 50, 52, 54, 59, 63, 64, 95, 103, 152, 156, 160, 165, 167, 168, 173, 185, 190, 191, 197, 204, 207, 230], "q = (1, 0, 1/2)": [47, 51, 57, 60, 64, 64, 77, 78, 97, 112, 133, 140, 153, 157, 171, 173, 176, 188, 189, 191, 200, 202, 213, 219], "q = (1/2, 1/2, 0)": [48, 51, 58, 60, 63, 66, 78, 78, 99, 110, 133, 138, 152, 158, 169, 174, 176, 186, 190, 195, 198, 205, 213, 218], "q = (0, 0, 1/2)": [49, 50, 60, 61, 63, 65, 78, 78, 104, 107, 133, 136, 151, 160, 171, 174, 178, 181, 187, 199, 202, 204, 210, 217]}, "dispersion_cm-1": {"(ζ, 0, 0)": {"ζ = 0": [0, 0, 0, 54, 54, 67, 75, 78, 79, 142, 148, 149, 154, 154, 160, 170, 177, 183, 187, 190, 199, 201, 212, 217], "ζ = 1/4*": [15, 16, 27, 53, 54, 65, 72, 76, 77, 140, 149, 150, 152, 156, 161, 170, 176, 183, 187, 190, 199, 201, 212, 219], "ζ = 1/2*": [29, 29, 52, 53, 54, 61, 67, 72, 72, 132, 151, 153, 155, 159, 164, 170, 176, 184, 188, 191, 198, 202, 210, 223], "ζ = 3/4*": [39, 39, 51, 53, 56, 61, 65, 66, 79, 118, 152, 155, 159, 163, 166, 169, 174, 185, 189, 191, 197, 203, 208, 228], "ζ = 1": [43, 44, 50, 52, 54, 59, 63, 64, 95, 103, 152, 156, 160, 165, 167, 168, 173, 185, 190, 191, 197, 204, 207, 230]}, "(0, ζ, 0)": {"ζ = 0": [0, 0, 0, 54, 54, 67, 75, 78, 79, 142, 148, 149, 154, 154, 160, 170, 177, 183, 187, 190, 199, 201, 212, 217], "ζ = 1/4*": [30, 33, 50, 60, 62, 62, 66, 78, 82, 136, 137, 146, 153, 157, 165, 171, 176, 185, 190, 191, 199, 205, 208, 217], "ζ = 1/2*": [49, 50, 54, 55, 69, 73, 73, 76, 96, 119, 124, 146, 149, 159, 170, 175, 176, 187, 191, 193, 198, 206, 212, 217], "ζ = 3/4*": [46, 52, 54, 55, 58, 63, 67, 69, 101, 108, 136, 152, 153, 162, 169, 173, 176, 188, 188, 194, 196, 207, 209, 223], "ζ = 1": [43, 44, 50, 52, 54, 59, 63, 64, 95, 103, 152, 156, 160, 165, 167, 168, 173, 185, 190, 191, 197, 204, 207, 230]}, "(0, 0, ζ)": {"ζ = 0": [0, 0, 0, 54, 54, 67, 75, 78, 79, 142, 148, 149, 154, 154, 160, 170, 177, 183, 187, 190, 199, 201, 212, 217], "ζ = 1/8*": [16, 19, 30, 56, 57, 65, 70, 77, 80, 141, 144, 145, 154, 159, 160, 170, 178, 184, 188, 189, 199, 203, 212, 217], "ζ = 1/4*": [30, 36, 55, 62, 62, 63, 65, 75, 82, 135, 139, 141, 153, 161, 165, 172, 179, 185, 186, 192, 199, 205, 211, 216], "ζ = 3/8*": [41, 48, 58, 59, 65, 68, 72, 81, 85, 122, 135, 138, 151, 160, 170, 173, 179, 183, 186, 198, 199, 206, 210, 216], "ζ = 1/2": [49, 50, 60, 61, 63, 65, 78, 78, 104, 107, 133, 136, 151, 160, 171, 174, 178, 181, 187, 199, 202, 204, 210, 217]}}, "density_of_states": {"bin_width_cm-1": 20, "percent_of_modes": [0, 2, 17, 14, 2, 3, 7, 9, 16, 17, 11, 1]}, "mean_frequency_cm-1": 133, "mean_frequency_by_element_cm-1": {"Cu": 125, "Zn": 137, "Sn": 132, "Te": 118, "Se": 154}, "debye_temperature_of_the_mean_frequency_K": 255, "widest_gap_cm-1": 0, "zero_point_energy_meV_per_atom": 24.7, "vibrational_free_energy_meV_per_atom": {"50 K": 24, "100 K": 18, "200 K": -7, "298 K": -43, "600 K": -198, "1000 K": -463}, "vibrational_entropy_J_per_K_mol_atoms": {"50 K": 6.3, "100 K": 16.2, "200 K": 30.6, "298 K": 40.0, "600 K": 57.0, "1000 K": 69.7}, "isochoric_heat_capacity_J_per_K_mol_atoms": {"50 K": 10.0, "100 K": 18.1, "200 K": 22.8, "298 K": 24.0, "600 K": 24.7, "1000 K": 24.9}, "isochoric_specific_heat_at_298_K_J_per_g_K": 0.265, "mean_on_site_force_constant_N_per_m": {"Cu": 69, "Zn": 86, "Sn": 156, "Te": 128, "Se": 128}, "rms_displacement_along_one_axis_at_298_K_Å": {"Cu": 0.132, "Zn": 0.12, "Sn": 0.103, "Te": 0.104, "Se": 0.105}, "rms_displacement_along_one_axis_at_0_K_Å": {"Cu": 0.053, "Zn": 0.05, "Sn": 0.039, "Te": 0.039, "Se": 0.043}, "rms_displacement_by_axis_at_298_K_Å": {"Cu": {"a": 0.134, "b": 0.131, "c": 0.13}, "Zn": {"a": 0.119, "b": 0.121, "c": 0.121}, "Sn": {"a": 0.102, "b": 0.104, "c": 0.104}, "Te": {"a": 0.104, "b": 0.105, "c": 0.106}, "Se": {"a": 0.103, "b": 0.106, "c": 0.106}}}, "structure": {"cell": {"a": 13.128, "b": 5.882, "c": 5.869, "beta": 116.36}, "sites": [["Cu", "4c", 0.25, 0, 0.2766], ["Zn", "2a", 0, 0.5186, 0], ["Sn", "2b", 0, 0.9775, 0.5], ["Te", "4c", 0.1383, 0.2591, 0.8968], ["Se", "4c", 0.1333, 0.7389, 0.3715]], "relaxed_in": "r²SCAN+rVV10", "starting_structure": "a calculated one from the Open Quantum Materials Database"}, "ground_state": {"method": "r²SCAN+rVV10", "program": "dft", "energy_above_hull_meV_per_atom": 36, "magnetic_order": "none"}, "notes_on_the_results": {"notes": ["For the interpolation, each force constant is shared among its pair's periodic images, with weights that fall as the seventh power of their distance, and the shares are then adjusted to meet Born and Huang's conditions of rotational invariance and zero stress. That leaves the modes at the superlattice's own wavevectors as they were calculated.", "The zone's boundary is listed only where a wave doubles the cell. The softest mode there has 36% of its kinetic energy on Te, 30% on Cu, 18% on Se and 11% on Sn.", "The spectrum has no gap wider than 6 cm⁻¹.", "It's calculated as a metal, without LO–TO splitting, so if the real crystal has a gap, the top of each band of modes may be too low.", "The dispersion's lines are in the reciprocal axes of the conventional cell, and run from Γ up to the wave that doubles the primitive cell. A point with * is interpolated, which is least sure for the lowest branches, and can make a real mode imaginary, or an imaginary one real."]}, "run_times": {"this_property": ["r²SCAN+rVV10 single point, 114 runs: from 18 s (8 atoms, 480 k-points) to 1.7 min (16 atoms, 240 k-points) on 16 vCPUs, summing to 96 min.", "phonopy, phonon spectrum and thermal properties from given force constants (8 atoms): 1 s on 4 vCPUs (Intel Xeon).", "phonopy, phonon spectrum and thermal properties from given force constants (8 atoms): 2 s on 1 vCPU (Intel Xeon).", "phonopy, phonon density of states from given force constants (8 atoms): 1 s on 1 vCPU (Intel Xeon).", "phonopy, phonon dispersion from given force constants (8 atoms): 1 s on 1 vCPU (Intel Xeon).", "Together these used 26 vCPU-hours."]}}